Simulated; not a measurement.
{"formula": "Cu5AgAu4", "space_group": "P4/mmm", "property": "optical response and colour of a metal", "method": {"name": "r²SCAN", "program": "dft", "known_error": "In our tests on 21 metals, its reflectance near 633 nm missed the measured one by 4 percentage points in the median, but by 19 to 28 in copper, TiN and AuAl₂, and in an earlier test by 38 in VN."}, "notes": ["The spectrum is that of independent particles, without local fields or spin–orbit coupling. The free electrons' damping isn't calculated, but taken as 0.1 eV. The transitions between bands are smeared by 0.1 eV, and their lifetimes, which would smooth peaks and dips, are left out.", "A reflectance is a flat surface's at normal incidence, and the colour is that of its mirror reflection in daylight. They and ε are means over polarisations. The film is free-standing and has that mean ε, and the sunlight is AM1.5G. The sphere is far smaller than the wavelength, and a value for a range is a mean over photon energy.", "r²SCAN puts the filled d bands of Cu and Au too high, so any transitions from them begin too low, in a true metal by some tenths of an eV.", "The lowest plasmon is taken as the first energy at which ε₁ rises through zero with an ε₂ under 2, or under 5 if that zero is sharp."], "structure": {"cell": {"a": 2.853, "c": 17.821}, "sites": [["Cu", "1a", 0, 0, 0], ["Cu", "2g", 0, 0, 0.2002], ["Cu", "2g", 0, 0, 0.3998], ["Ag", "1d", 0.5, 0.5, 0.5], ["Au", "2h", 0.5, 0.5, 0.1001], ["Au", "2h", 0.5, 0.5, 0.3005]], "relaxed_in": "r²SCAN", "starting_structure": "a calculated one from the Alexandria database"}, "values": {"unscreened_plasma_energy_of_free_electrons_eV": 8.4, "least_unscreened_plasma_energy_over_polarisations_eV": 7.93, "polarisation_of_plasmon_and_onset": "none, as they are those of the mean ε", "lowest_plasmon_eV": null, "interband_onset_eV": null, "reflectance_percent": {"450 nm": 53, "550 nm": 64, "633 nm": 73, "650 nm": 76}, "permittivity_at_633_nm": {"ε1": -9.8, "ε2": 6.7}, "interband_ε2": {"0.5 eV": 26, "0.75 eV": 11, "1 eV": 4.3, "1.25 eV": 2.4, "1.5 eV": 1.6, "2 eV": 6.2, "3 eV": 6.5, "5 eV": 4.7}, "plasmonic_quality_−ε1/ε2_at_633_nm": 1.5, "colour_CIELAB": {"L*": 84, "a*": 2, "b*": 11, "C*": 11}, "sunlight_absorbed_by_an_opaque_piece_percent": 20, "daylight_through_a_10_nm_film_percent": 43, "width_of_hyperbolic_range_eV": 0.0, "absorption_of_a_small_sphere_in_water_um2_per_um3": {"400 to 700 nm": 31, "700 to 1350 nm": 1.2}, "mean_interband_ε2_from_800_to_2500_nm": 7.4}, "ground_state": {"method": "r²SCAN", "program": "dft", "energy_above_hull_meV_per_atom": 35, "magnetic_order": "none"}, "notes_on_the_results": {"notes": ["The free electrons' plasma energy is 8.40 eV (8.6 across c and 7.9 along c). The mean ε₁ first rises through zero at 6.29 eV, but with an ε₂ of 3.8 that is too damped to count as a plasmon. With such a loss a zero counts only if its width is under a fifth of its energy, and this one's width is more than that energy. The mean ε has no plasmon up to 23 eV.", "Up to 8 eV, the mean ε₂ of the transitions between bands has a local peak of 7.5 at 3.4 eV. It is already over 1 at 0.3 eV, the lowest energy that is looked at, so no onset is given.", "At 633 nm, depending on the polarisation, it reflects 74% across c and 69% along c, a contrast of 5 points.", "The absorption of a small sphere of it in water has no strong, clear peak between 0.5 and 5 eV, but rises to 84 μm² per μm³ by 5 eV. The sphere's plasmon needs ε₁ near −3.5 and a small ε₂.", "From 5.81 eV to 6.73 eV, ε₁ is negative for one polarisation and positive for another, and that is the widest of several such stretches. But to count as hyperbolic it has to be larger in size than ε₂ in both, and no such range is 0.05 eV wide. Within that stretch it comes nearest at 6.09 eV, where ε is −0.31 + 4.0i across c and 0.30 + 3.9i along c."]}, "run_times": {"this_property": ["r²SCAN single point with independent-particle optics (10 atoms, 484 k-points, 242-point k-mesh for the optics, 145 bands, k·p interpolation between the k-points): 80 s on 4 vCPUs (AMD EPYC)."]}}